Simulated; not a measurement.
{"formula": "YNi3Al2", "space_group": "P6/mmm", "property": "Bader charges", "method": {"name": "r²SCAN, with Bader's analysis of the density", "program": "our DFT code", "known_error": "In our tests on over 100 crystals, our DFT code's and VASP's mean charges of an element differed by 0.01 e in the median, and by about 0.3 e at most, in perchlorates, where our DFT code's match a calculation with all the electrons."}, "notes": ["A Bader charge is not an oxidation state: in a salt it's usually smaller, and in an alloy it also counts how the atoms share the space.", "Our own script averages the atoms' charges, and gives any maximum of the density on a bond between two like atoms of a non-metal or metalloid to those atoms.", "Electrons between the atoms, as in an electride, count as an atom's unless the density has a maximum there."], "caution": "The crystal's structure or ground state is in some doubt; see the notes after the results.", "values": {"mean_charges_e": {"Y": 1.69, "Ni": -1.59, "Al": 1.54}, "mean_basin_volumes_Å3": {"Y": 15.2, "Ni": 19.2, "Al": 7.6}}, "structure": {"cell": {"a": 5.198, "c": 3.758}, "sites": [["Y", "1a", 0, 0, 0], ["Ni", "3g", 0.5, 0, 0.5], ["Al", "2c", "1/3", "2/3", 0]], "relaxed_in": "r²SCAN", "starting_structure": "a calculated one from the Alexandria database"}, "ground_state": {"method": "r²SCAN", "program": "our DFT code", "energy_above_hull_meV_per_atom": 13, "magnetic_order": "none"}, "notes_on_the_results": {"notes": ["The remaining notes are on the crystal's structure and ground state.", "The crystal lies 13 meV per atom above another structure of this formula, one built by analogy with a form of YNi₃Ga₂, in space group P6/mmm too but with its atoms arranged differently."]}, "run_times": {"this_property": ["Our DFT code, r²SCAN single point with Bader charges (6 atoms, 1,300 k-points): 22 s on 4 vCPUs (AMD EPYC)."]}}